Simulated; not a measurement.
{"formula": "TlV2O6", "space_group": "C2/m", "property": "Bader charges", "method": {"name": "r²SCAN, with Bader's analysis of the density", "program": "our DFT code", "known_error": "In our tests on over 100 crystals, our DFT code's and VASP's mean charges of an element differed by 0.01 e in the median, and by about 0.3 e at most, in perchlorates, where our DFT code's match a calculation with all the electrons."}, "notes": ["Sites are numbered by element in the order of the structure's list, and are given only where an element's atoms differ by 0.05 e or more.", "A Bader charge is not an oxidation state: in a salt it's usually smaller, and in an alloy it also counts how the atoms share the space.", "Our own script averages the atoms' charges, and gives any maximum of the density on a bond between two like atoms of a non-metal or metalloid to those atoms.", "Electrons between the atoms, as in an electride, count as an atom's unless the density has a maximum there.", "The values leave out spin–orbit coupling."], "structure": {"cell": {"a": 10.064, "b": 3.634, "c": 7.338, "beta": 103.6}, "sites": [["Tl", "2a", 0, 0, 0], ["V", "4i", 0.2301, 0, 0.6617], ["O", "4i", 0.0814, 0, 0.7109], ["O", "4i", 0.2473, 0, 0.397], ["O", "4i", 0.3528, 0, 0.868]], "relaxed_in": "r²SCAN", "starting_structure": "a calculated one from the Alexandria database"}, "values": {"mean_charges_e": {"Tl": 1.37, "V": 2.28, "O": -0.99}, "charges_of_unlike_sites_e": {"O1": -0.86, "O2": -1.14, "O3": -0.97}, "mean_basin_volumes_Å3": {"Tl": 19.7, "V": 7.3, "O": 15.9}}, "ground_state": {"method": "r²SCAN", "program": "our DFT code", "energy_above_hull_meV_per_atom": 72, "magnetic_order": "none"}, "run_times": {"this_property": ["Our DFT code, r²SCAN single point with Bader charges (9 atoms, 768 k-points): 12 s on 16 vCPUs (Intel Xeon)."]}}